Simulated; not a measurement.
{"series": "Knocking atoms off bare Mo(110), then modified (added H: 9 in the cell, or 10.7 per nm²), along the normal", "what_changes": "the kicked atoms", "about": "These values are gathered from the members' own records, and the series may have further members that aren't given here. A pair of members is compared in the methods that have both. The methods disagree on it if two put it in opposite orders, each by more than any stated margin, and it's otherwise too close to tell if one is within that margin. Signs are counted likewise. A percentage is null where the mean size is within the margin. Agreement between methods doesn't show that they're right.", "quantities": [{"quantity": "the least kick that takes it off, in eV", "methods_and_checks": ["Molecular dynamics in r²SCAN in VASP, on few k-points, with each threshold found to within 3%. Where surfaces are compared, each has one site, chosen for its few bonds to the host, and beside a foreign atom if any is. It needn't be the easiest site. A group's atoms all get the same velocity, and the threshold for a recoil of just one of them could be quite different. A sample was searched again in other functionals. Three thresholds in r²SCAN were checked against electron-beam damage. A threshold's largest part is the energy to free an atom, which was checked by 24 elements' cohesive energies, without zero-point or spin–orbit terms. In r²SCAN those are a mean of 0.36 eV (6%) off, and the differences between elements 0.51 eV (25%), of which 94% have the right sign. The three thresholds meet the marks that were set beforehand, but those differences miss theirs, of 20%, so a comparison between elemental solids is rough."], "members": [{"member": "H from atom 37, with 3 bonds to Mo", "r²SCAN": 3.22}, {"member": "Mo from atom 33, with 13 bonds to H and Mo", "note": "It probably has to squeeze past another atom.", "r²SCAN": 8.43}, {"member": "MoH from atom 33, with 14 bonds to H and Mo", "note": "Mo leaves.", "r²SCAN": 8.49}]}, {"quantity": "the frozen removal energy, in eV", "methods_and_checks": ["In VASP, on few k-points. The energy to take the kicked atoms far away with every atom frozen, theirs and the slab's, as single points on the r²SCAN structure. The slab and the free atoms are each neutral, and each the lowest that a few starting spins led to. The other methods start from r²SCAN's electronic states, and only rVV10 has long-range dispersion. Nothing relaxes, so it's more than a desorption energy. It can't be measured."], "members": [{"member": "H from atom 37, with 3 bonds to Mo", "r²SCAN": 3.19, "r²SCAN+rVV10": 3.22, "PBEsol": 3.27, "RPBE": 2.91}, {"member": "Mo from atom 33, with 13 bonds to H and Mo", "r²SCAN": 7.97, "r²SCAN+rVV10": 8.37, "PBEsol": 9.64, "RPBE": 7.64}, {"member": "MoH from atom 33, with 14 bonds to H and Mo", "r²SCAN": 8.62, "r²SCAN+rVV10": 9.05, "PBEsol": 10.16, "RPBE": 7.96}], "agreement": {"margin": 0.1, "all methods": {"on_each_member's_sign": {"agree": 3, "disagree": 0}, "on_each_pair's_order": {"agree": 3, "disagree": 0}}, "r²SCAN+rVV10 against r²SCAN": {"on_each_member's_sign": {"agree": 3, "disagree": 0}, "on_each_pair's_order": {"agree": 3, "disagree": 0}, "mean_difference": 0.287, "mean_absolute_difference_as_percent_of_the_mean_size": 4.3, "mean_absolute_difference_in_changes_between_members_as_percent_of_their_mean_size": 7.4}, "PBEsol against r²SCAN": {"on_each_member's_sign": {"agree": 3, "disagree": 0}, "on_each_pair's_order": {"agree": 3, "disagree": 0}, "mean_difference": 1.1, "mean_absolute_difference_as_percent_of_the_mean_size": 16.6, "mean_absolute_difference_in_changes_between_members_as_percent_of_their_mean_size": 29.3}, "RPBE against r²SCAN": {"on_each_member's_sign": {"agree": 3, "disagree": 0}, "on_each_pair's_order": {"agree": 3, "disagree": 0}, "mean_difference": -0.423, "mean_absolute_difference_as_percent_of_the_mean_size": 6.4, "mean_absolute_difference_in_changes_between_members_as_percent_of_their_mean_size": 7.0}}}]}